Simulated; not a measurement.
{"formula": "Ca2IBr3", "space_group": "P-3m1", "property": "band gap", "method": {"name": "HSE06, without phonons or spin–orbit coupling, but for the values that name the coupling", "program": "dft"}, "notes": ["The change that spin–orbit coupling makes to the gap is from HSE06 made self-consistent with it."], "structure": {"cell": {"a": 8.55, "c": 6.557}, "sites": [["Ca", "1a", 0, 0, 0], ["Ca", "3e", 0.5, 0, 0], ["I", "2d", "1/3", "2/3", 0.2861], ["Br", "6i", 0.1668, 0.8332, 0.7667]], "relaxed_in": "r²SCAN+rVV10", "starting_structure": "a calculated one from the Alexandria database"}, "values": {"band_gap_eV": 5.28, "gap_type": "direct", "valence_top_at": "Γ", "conduction_bottom_at": "Γ", "least_direct_gap_eV": 5.28, "band_gap_with_spin_orbit_eV": 5.06, "least_direct_gap_with_spin_orbit_eV": 5.06}, "ground_state": {"method": "r²SCAN+rVV10", "program": "dft", "energy_above_hull_meV_per_atom": 7, "band_gap_eV": 4.54, "band_gap_with_spin_orbit_eV": 4.34, "magnetic_order": "none"}, "notes_on_the_results": {"on_the_method": {"known_error": "In our tests on ten ionic halides to which it gave 4 to 6 eV, HSE06 was 1.1 to 2.6 eV narrower than the measured band gap."}}, "run_times": {"this_property": ["HSE06 single point with band energies (12 atoms, 18 k-points, bands at 2 k-points): 14 s on 16 vCPUs (AMD EPYC).", "HSE06 single point (12 atoms, 9 k-points): 5 s on 16 vCPUs (AMD EPYC).", "HSE06+SOC single point (12 atoms, 9 k-points): 56 s on 16 vCPUs (Intel Xeon).", "Together these used 20 vCPU-minutes."]}}